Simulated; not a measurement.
{"formula": "AcZnSbO5", "space_group": "C2/c", "property": "refractive index and optical absorption", "method": {"name": "r²SCAN by independent particles, moved to HSE06's gap, without excitons, local fields, phonons or spin–orbit coupling", "program": "dft", "known_error": "In our tests on 54 crystals with direct gaps over 1.2 eV, it missed the refractive index measured below the gap by 3% on average, while Abbe numbers were about a quarter too high, and absorption near the edge was often only half the measured."}, "notes": ["If p, d or f levels of Sb form a band edge, spin–orbit coupling mixes them, which can brighten a weak or forbidden transition, though not one that parity forbids, and can shrink the spread between polarisations.", "The remaining notes are on the crystal's structure and ground state.", "The gap in r²SCAN is typically 20 to 30% too narrow, by our tests."], "structure": {"cell": {"a": 6.713, "b": 9.56, "c": 7.382, "beta": 110.17}, "sites": [["Zn", "4e", 0, 0.3134, 0.25], ["Ac", "4e", 0, 0.6614, 0.25], ["Sb", "4a", 0, 0, 0], ["O", "4e", 0, 0.9296, 0.25], ["O", "8f", 0.0986, 0.1932, 0.0875], ["O", "8f", 0.1959, 0.4445, 0.4344]], "relaxed_in": "r²SCAN", "starting_structure": "a calculated one from the Alexandria database"}, "values": {"refractive_index_at_long_wavelengths": 1.91, "electronic_permittivity": 3.66, "refractive_index_at_589_nm": 1.95, "refractive_index_at_589_nm_by_polarisation": {"at 29° from c": 1.91, "at 49° from a": 1.96, "along b": 1.97}, "birefringence_at_long_wavelengths": 0.055, "birefringence_at_589_nm": 0.058, "abbe_number": 38, "onset_of_direct_absorption_at_1_per_μm_eV": 4.26, "onset_above_band_gap_eV": 0.24, "onset_of_direct_absorption_at_10_per_μm_eV": 5.15, "direct_absorption_at_589_nm_per_μm": 0, "efficiency_of_an_ideal_solar_cell_0.5_μm_thick_by_direct_absorption_percent": 0.0}, "ground_state": {"method": "r²SCAN", "program": "dft", "energy_above_hull_meV_per_atom": 6, "magnetic_order": "none"}, "notes_on_the_results": {"notes": ["Every transition is moved up by 1.08 eV, which makes the least direct gap 4.02 eV, as in HSE06. That is also its band gap.", "The transition across r²SCAN's least direct gap, at Γ, is forbidden or nearly so: its Kane energy 2|p|²/m is under 0.01 eV. The first transition at that point whose mean Kane energy is 1 eV or more lies 0.18 eV higher.", "Some polarisation reaches 1 per μm at 4.20 eV, and at 4.35 eV all of them do, a spread of 0.15 eV. The first polarisation lies nearly perpendicular to the bc plane and the last at 8° from c, 88° apart.", "Up to 11 eV, the mean ε₂, smoothed by 0.1 eV, has a peak of 4.6 at 10.2 eV.", "The onsets share the error of HSE06's gap. In our tests on crystals other than halides to which it gave 4 to 6 eV, HSE06 missed 14 measured band gaps by 0.4 eV on average, nearly always too narrow, and 28 edges of absorption by as much, either way."]}, "run_times": {"this_property": ["HSE06 single point with band energies (16 atoms, 45 k-points, bands at 5 k-points): 29 s on 32 vCPUs (Intel Xeon).", "r²SCAN single point with independent-particle optics, 2 runs (16 atoms, 84 k-points): 56 s (1 k-point for the optics, 50 empty bands) and 14 min (73 empty bands, k·p interpolation between the k-points) on 4 vCPUs (Intel Xeon).", "Together these used 75 vCPU-minutes."]}}